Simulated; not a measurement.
{"formula": "Pr2Ti2O5S2", "space_group": "I4/mmm", "property": "Seebeck coefficient against doping and temperature", "of": {"carriers": "holes"}, "method": {"name": "Boltzmann equation at a constant relaxation time, on r²SCAN's bands with spin–orbit coupling", "program": "VASP 6.6.1 and BoltzTraP2 26.3.1", "known_error": "In our only tests with gaps over 1 eV in r²SCAN, on three oxides and TiCoSb, whose gaps reach 2.2 eV, it fell short of all 14 measured coefficients, typically by a third. Our checks add no k-points between the lines that a note describes, so a value can occasionally be off by several times what they show, above all where many bands cross near an edge, as in a supercell."}, "notes": ["The bands are VASP's, with its own PAW files, since our DFT code can't give spin–orbit coupling with the PAW files that we made to hold 4f in the core. So their gap without the coupling can differ from the ground state's.", "Each mass is that of one parabolic band with as many holes and the same conductivity or Seebeck coefficient. Those are of the holes alone, and count the undoped crystal's own among them.", "While one sign of carrier conducts, the coefficient depends on how the relaxation time changes with energy, and not on its length. The second set of values has scattering in proportion to the density of states, which in doped crystals missed measurements by more, nearly always falling short, and sometimes had the wrong sign.", "Doping only moves the Fermi level in the static crystal's bands, which is crude at 10²¹ per cm³. Phonon drag and polarons are left out, and whether the crystal can be so doped or so heated isn't calculated.", "The remaining notes are on the crystal's structure and ground state.", "Pr is calculated as trivalent, with its 4f electrons held in the core, so their moment and levels are left out. Its PAW file is pslibrary's, regenerated with an added f projector that was set by agreement with VASP.", "Pr's filled 4f level can really lie above the anions' bands, and narrow the gap greatly.", "The gap in r²SCAN is typically 20 to 30% too narrow, by our tests."], "caution": "Some of these results are doubtful; see the notes after them.", "values": {"net_doping_per_cm3": [1e+18, 1e+19, 1e+20, 1e+21], "seebeck_coefficient_microvolt_per_K": {"300 K": [483, 285, 105, 39], "600 K": [575, 378, 193, 98], "900 K": [614, 459, 271, 144]}, "seebeck_coefficient_with_scattering_by_density_of_states_microvolt_per_K": {"300 K": [461, 263, 68, -29], "600 K": [520, 322, 125, 4], "900 K": [546, 375, 180, 46]}, "seebeck_coefficient_by_axis_microvolt_per_K": {"a": {"300 K": [483, 285, 104, 35], "600 K": [573, 376, 191, 97], "900 K": [611, 457, 269, 144]}, "c": {"300 K": [1007, 818, 606, 114], "600 K": [869, 667, 443, 135], "900 K": [801, 604, 396, 148]}}, "conductivity_over_relaxation_time_1e18_per_ohm_m_s": {"300 K": [0.041, 0.41, 3.5, 15], "600 K": [0.032, 0.31, 2.8, 16], "900 K": [0.025, 0.24, 2.2, 16]}, "conductivity_over_relaxation_time_by_axis_1e18_per_ohm_m_s": {"a": {"300 K": [0.062, 0.61, 5.3, 22], "600 K": [0.047, 0.47, 4.2, 23], "900 K": [0.037, 0.35, 3.3, 23]}, "c": {"300 K": [1.8e-05, 0.00019, 0.0054, 2.3], "600 K": [0.00046, 0.0047, 0.064, 1.8], "900 K": [0.00099, 0.0098, 0.11, 1.5]}}, "undoped_seebeck_coefficient_microvolt_per_K": {"600 K": 21, "900 K": -57}, "undoped_seebeck_coefficient_with_scattering_by_density_of_states_microvolt_per_K": {"600 K": 359, "900 K": 85}, "undoped_seebeck_coefficient_by_axis_microvolt_per_K": {"a": {"600 K": 17, "900 K": -64}, "c": {"600 K": 1381, "900 K": 952}}, "undoped_conductivity_over_relaxation_time_1e18_per_ohm_m_s": {"600 K": 0.00012, "900 K": 0.0079}, "undoped_conductivity_over_relaxation_time_by_axis_1e18_per_ohm_m_s": {"a": {"600 K": 0.00018, "900 K": 0.012}, "c": {"600 K": 9.3e-07, "900 K": 0.00015}}, "undoped_carriers_of_each_sign_per_cm3": {"600 K": 2000000000000000.0, "900 K": 1.5e+17}, "fermi_level_below_the_valence_band_top_eV": {"300 K": [-0.09, -0.03, 0.06, 0.24], "600 K": [-0.24, -0.12, 0.02, 0.22], "900 K": [-0.41, -0.23, -0.05, 0.19]}, "conductivity_mass_in_electron_masses": {"300 K": [0.68, 0.69, 0.79, 1.8], "600 K": [0.89, 0.9, 1.0, 1.8], "900 K": [1.2, 1.2, 1.3, 1.8]}, "seebeck_mass_in_electron_masses": {"300 K": [0.92, 0.91, 0.82, 1.3], "600 K": [0.94, 0.94, 0.97, 1.8], "900 K": [1.2, 1.2, 1.3, 1.9]}, "highest_power_factor_over_relaxation_time_1e10_W_per_m_K2_s": {"300 K": 4.5, "600 K": 15, "900 K": 33}, "doping_at_that_power_factor_per_cm3": {"300 K": 4e+19, "600 K": 1e+21, "900 K": 1e+21}, "seebeck_coefficient_at_that_power_factor_microvolt_per_K": {"300 K": 168, "600 K": 98, "900 K": 144}, "with_a_coefficient_of_at_least_100_microvolt_per_K": {"highest_power_factor_over_relaxation_time_1e10_W_per_m_K2_s": {"600 K": 14}, "doping_at_that_power_factor_per_cm3": {"600 K": 8e+20}, "seebeck_coefficient_at_that_power_factor_microvolt_per_K": {"600 K": 100}}, "gap_of_these_bands_eV": 1.15}, "structure": {"cell": {"a": 3.866, "c": 23.421}, "sites": [["Pr", "4e", 0, 0, 0.3351], ["Ti", "4e", 0, 0, 0.0765], ["O", "2a", 0, 0, 0], ["O", "8g", 0, 0.5, 0.0949], ["S", "4e", 0, 0, 0.2029]], "relaxed_in": "r²SCAN", "starting_structure": "a measured one from the Crystallography Open Database"}, "ground_state": {"method": "r²SCAN", "program": "our DFT code", "energy_above_hull_meV_per_atom": 0, "magnetic_order_without_4f_moments": "none"}, "notes_on_the_results": {"notes": ["The undoped crystal's own electrons and holes change the coefficient by 10 μV/K or more up to 10¹⁸ per cm³ at 900 K, and the second set's often at heavier doping and lower temperature too. Those values hang on the gap, and on giving electrons and holes the same relaxation time. r²SCAN usually makes a gap too narrow. In our DFT code and without spin–orbit coupling, HSE06 gives these bands a gap of 2.05 eV.", "The bands have a gap of 1.15 eV, against a gap of 1.23 eV without spin–orbit coupling. The 4f electrons of Pr are held in the core. That leaves out their moments, which would scatter the carriers, and their levels, which may lie in the gap and trap them.", "Within 0.3 eV of their top, the valence bands have maxima at the zone-boundary point k = (0, 0, 1) (one valley, in one spin–orbit branch) and at Γ (one valley, in one spin–orbit branch, 0.13 eV lower). Here k is in the reciprocal axes of the conventional cell. Valleys with a barrier of under 15 meV between them count as one. Where the coupling parts the spins, a valley that is named for a point may lie beside it. Where two bands cross, the interpolation can make the crossing look like a valley.", "The sums count the calculated bands' states within 1.2 eV of the band edges, with BoltzTraP2's limit on the Fermi function's argument (fd._FD_XMAX) set to 60. For the second set, our script finds the mean squared velocity at each energy in bins of 0.005 meV, on up to eight randomly shifted k-meshes.", "BoltzTraP2 interpolated the bands from 316 k-points that symmetry leaves distinct, and misses further points near the edges by about 1 meV. The crystal's lattice planes lie up to 11.7 Å apart, so each k-point near a band edge was put on a line of 16 across the zone, at right angles to those planes. As a check, the sums were repeated with lines of half as many, and with a Fourier series that is smoother from one line to the next, each time with other random shifts. That changes the given tables of Seebeck coefficients and conductivities by 5% or less, with a coefficient's size taken as at least 86 μV/K and at most 500.", "The undoped values hang on the gap, and the coefficient above all on the assumption that electrons and holes have the same relaxation time. At 900 K the two sets disagree even in its sign, so the bands alone don't settle it. At 600 K they hold only for a perfect crystal, since a real one's defects can outnumber so few carriers. At 300 K so few carriers cross the gap that they aren't given.", "The values without an axis are for grains of all orientations side by side. It can conduct under 5% as well along c as it does at best, so the coefficient there is of little use, and a few carriers of the other sign can set it.", "The highest power factor is sought among the dopings of 10¹⁷ to 10²¹ per cm³ that give the coefficient the carriers' own sign, and leave the Fermi level within 0.5 eV of the gap. At 600 and 900 K it is still rising at one of those limits. At 600 K its coefficient is under 100 μV/K in size, so the carriers' own conduction of heat would leave a poor thermoelectric."]}, "run_times": {"this_property": ["VASP, r²SCAN single point, 2 runs (11 atoms): 52 s (25 k-points, light settings) and 2.3 min (128 k-points) on 4 vCPUs (AMD EPYC).", "VASP, r²SCAN single point with band energies (11 atoms, 49 k-points, bands at 54 k-points): 5.2 min on 4 vCPUs (AMD EPYC).", "VASP, r²SCAN+SOC single point with band energies, 4 runs (11 atoms, 49 k-points): from 5.1 min (bands at 24 k-points) to 39 min (bands at 239 k-points) on 16 vCPUs, summing to 59 min.", "BoltzTraP2, band interpolation and Boltzmann transport, 3 runs (11 atoms, 18 bands): from 26 s (175 irreducible k-points) to 31 s (316 irreducible k-points) on 4 vCPUs (AMD EPYC), summing to 88 s.", "BoltzTraP2, band interpolation and search for valleys (11 atoms, 9 bands, 83 irreducible k-points): 2 s on 4 vCPUs (AMD EPYC).", "Together these used 16 vCPU-hours."]}}